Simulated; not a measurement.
{"formula": "Sc4Ti2N3S3", "space_group": "C2/c", "property": "plasma frequency and Fermi velocity", "method": {"name": "r²SCAN", "program": "The DFT code and BoltzTraP2 26.3.1", "known_error": "In our tests on 28 metals, its plasma frequencies missed the measured ones by 13% in the median and were mostly too high, most of all in the magnets Fe and FeSn, at 1.7 and 2.6 times the measured."}, "notes": ["BoltzTraP2 interpolated the bands from 481 irreducible k-points. The sums over the Fermi surface are at 300 K, without spin–orbit coupling. The plasma frequency is Drude's, unscreened. All electrons are taken to have one mean free path λ, which isn't calculated. Correlations that make electrons heavier are left out."], "values": {"plasma_frequency_eV": 2.59, "rms_fermi_velocity_1e5_m_per_s": 3.54, "resistivity_times_mean_free_path_1e-16_ohm_m2": 26.7, "lowest_plasma_frequency_eV": 1.08, "highest_plasma_frequency_eV": 3.14, "resistivity_times_mean_free_path_along_best_axis_1e-16_ohm_m2": 18.6, "resistivity_times_mean_free_path_along_worst_axis_1e-16_ohm_m2": 121}, "structure": {"cell": {"a": 9.872, "b": 5.711, "c": 11.983, "beta": 105.86}, "sites": [["Sc", "8f", 0.1175, 0.0818, 0.1023], ["Sc", "8f", 0.2151, 0.0835, 0.3977], ["Ti", "8f", 0.0516, 0.4176, 0.9082], ["N", "4c", 0.25, 0.25, 0], ["N", "8f", 0.0822, 0.2534, 0.4999], ["S", "4e", 0, 0.9007, 0.25], ["S", "8f", 0.159, 0.4236, 0.2495]], "relaxed_in": "r²SCAN", "starting_structure": "a calculated one from the Open Quantum Materials Database"}, "ground_state": {"method": "r²SCAN", "program": "dft", "energy_above_hull_meV_per_atom": 90, "magnetic_order": "none"}, "notes_on_the_results": {"notes": ["The plasma frequency is 3.14 eV along a, 3.01 along b and 1.08 normal to the ab plane, with a root mean square of 2.59. On their own k-mesh, these sums have 0.28 states per eV and atom at the Fermi level.", "The resistivity times λ is 18.6 × 10⁻¹⁶ Ω m² along a, 19.9 along b and 121 normal to the ab plane, with a harmonic mean of 26.7."]}, "run_times": {"this_property": ["r²SCAN single point with band energies, 5 runs (24 atoms, 144 k-points): from 30 s (bands at 72 k-points) to 1.7 min (bands at 320 k-points) on 16 vCPUs (Intel Xeon), summing to 5.0 min.", "BoltzTraP2, band interpolation and Boltzmann transport, 3 runs (24 atoms): from 3 s (7 bands, 72 irreducible k-points) to 4 s (8 bands, 481 irreducible k-points) on 4 vCPUs (AMD EPYC), summing to 10 s.", "Together these used 81 vCPU-minutes."]}}